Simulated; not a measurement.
{"material": "amorphous Si₆₉Al₃₁ oxynitride with 50% N", "nominal_atomic_percent": {"Al": 12.52, "N": 29.81, "O": 29.81, "Si": 27.87}, "how_its_cells_were_made": "The learned potential PET-MAD-S 1.6 cooled 6 melts of about 104 atoms (starting temperature 3800 to 4200 K) at 84 to 93 K/ps, with its pressure corrected to DFT's, to 45% of their starting temperature, and then to 300 K in a few ps. VASP, in r²SCAN+rVV10 without spin, then relaxed each glass's atoms and volume at 0 K. Springs kept the hot anions from pairing. So fast a quench leaves more disorder than a real glass has, and the composition may really crystallise or unmix.", "cell": "Number 4 of 6. One cell's values scatter about the glass's.", "atoms_in_the_cell": {"Al": 13, "N": 31, "O": 31, "Si": 29}, "structure": {"method": "A learned potential's quench, last relaxed in r²SCAN+rVV10 by our DFT code.", "cubic_cell_side_angstrom": 10.633, "positions_angstrom": {"Al": [[6.5, 7.67, 0.32], [3.89, 0.46, 3.8], [5.33, 5.18, 7.29], [9.78, 9.94, 6.91], [0.82, 9.02, 0.22], [0.04, 2.16, 3.74], [8.83, 4.46, 3.83], [4.21, 9.92, 7.0], [9.25, 0.13, 1.73], [1.28, 5.07, 4.67], [6.25, 2.3, 3.03], [5.59, 7.77, 5.73], [5.21, 5.64, 9.96]], "N": [[6.7, 5.72, 0.65], [9.52, 8.69, 5.49], [3.36, 6.82, 3.65], [6.62, 1.22, 1.5], [5.19, 5.99, 5.71], [2.62, 0.04, 2.5], [8.33, 3.26, 10.6], [7.39, 3.86, 2.87], [2.07, 2.36, 7.24], [1.76, 2.09, 4.52], [2.39, 5.04, 7.73], [1.59, 6.67, 5.6], [4.46, 2.15, 3.57], [3.08, 4.31, 4.95], [7.68, 7.2, 6.97], [4.55, 10.38, 0.35], [0.15, 4.24, 3.44], [2.57, 3.65, 2.15], [8.85, 5.83, 9.4], [0.66, 0.38, 7.13], [9.13, 2.92, 5.07], [1.6, 8.5, 3.65], [8.3, 10.1, 3.2], [0.13, 0.26, 4.11], [6.68, 8.9, 1.56], [6.91, 8.06, 4.5], [6.61, 4.98, 8.75], [6.13, 1.85, 9.53], [4.7, 3.45, 7.31], [3.59, 4.79, 10.34], [0.06, 9.69, 1.66]], "O": [[2.46, 7.11, 9.39], [5.38, 10.12, 3.18], [3.3, 0.28, 5.68], [3.75, 9.1, 8.43], [0.83, 5.36, 9.82], [8.75, 0.4, 5.8], [8.78, 0.88, 0.1], [9.98, 2.73, 7.7], [10.43, 7.9, 10.12], [1.98, 10.21, 10.33], [8.81, 6.06, 4.58], [5.95, 9.16, 6.96], [4.67, 6.5, 8.32], [4.55, 0.85, 8.11], [0.13, 3.86, 0.82], [0.34, 4.64, 6.19], [0.06, 6.76, 7.81], [4.77, 7.39, 10.54], [6.85, 1.49, 4.43], [5.28, 3.58, 1.26], [9.98, 1.83, 1.99], [0.36, 1.93, 9.78], [1.35, 6.12, 1.89], [3.85, 8.5, 5.7], [5.17, 5.32, 3.03], [6.88, 8.17, 9.35], [3.55, 2.13, 10.51], [8.47, 4.69, 6.91], [2.54, 8.33, 1.16], [8.52, 9.67, 8.06], [7.04, 2.02, 6.97]], "Si": [[3.69, 3.5, 0.8], [4.29, 5.56, 4.37], [7.38, 1.82, 0.09], [7.87, 1.76, 5.57], [2.96, 10.05, 0.97], [2.24, 7.38, 2.49], [2.58, 7.79, 4.85], [0.65, 1.81, 8.16], [7.95, 5.81, 7.94], [6.25, 4.72, 2.03], [4.61, 1.07, 9.87], [5.82, 10.38, 1.51], [3.06, 3.69, 6.87], [7.75, 4.79, 10.16], [5.7, 2.18, 7.87], [1.83, 1.15, 5.99], [8.36, 7.45, 5.3], [1.03, 4.48, 1.98], [2.38, 5.46, 9.4], [3.92, 7.72, 9.14], [9.94, 2.5, 0.37], [9.34, 10.05, 4.49], [10.39, 6.5, 9.41], [9.65, 3.7, 6.5], [7.3, 8.66, 7.9], [3.02, 2.97, 3.74], [6.93, 9.14, 3.24], [1.14, 5.94, 6.98], [1.07, 10.0, 2.98]]}}, "density": {"method": "The volume that VASP's r²SCAN+rVV10 gave after the learned potential's quench.", "known_error": "It was 4% from the measured density (root mean square) in 45 oxide glasses and dense films.", "g_per_cm3": 2.89}, "thermal_conductivity": {"method": "Calculated by the harmonic theory of Allen and Feldman, in r²SCAN+rVV10 without spin, by our plane-wave PAW DFT code. That relaxed the cell's atoms again at its volume, to 0.003 eV/Å, and found its force constants by perturbation theory, at 500 eV and Γ. They were interpolated to 4×4×4 wavevectors, with the long-ranged forces of the Born charges. A mode's diffusivity sums its couplings to the others by the heat flux, and we gave that sum's delta function a Gaussian's standard deviation of 1.6 meV, which is four spacings of the lower half of the modes. The modes have Bose–Einstein statistics, and the structure is frozen at every temperature. Anharmonicity, the long free paths of sound waves, any electrons' heat and a film's interfaces are left out.", "known_error": "It usually reads low, and it failed its check on films. For about 55 bulk oxide glasses at room temperature, it gave a median 0.8 of the measured value, and 0.65 to 1.1 for eight in ten. About a quarter of those were measured as diffusivities, which we multiplied by our own heat capacities. For 19 oxide and nitride films the median was 0.8 too, but that range was 0.5 to 1.6, and it predicted the changes between one laboratory's films no better than assuming none. In–Zn and In–Ga–Zn oxides read 0.45 to 0.75, and no oxide of Hf or Zr could be checked. Other temperatures are nearly unchecked, and the cold values can be much lower still, as Si₃N₄'s was at 100 K.", "cautions": ["Some of these results are doubtful; see the notes after them."], "at_300_k_w_per_m_k": 1.22, "along_x_y_and_z_at_300_k_w_per_m_k": [1.28, 1.11, 1.27], "by_temperature_w_per_m_k": {"100 K": 0.475, "150 K": 0.746, "200 K": 0.952, "250 K": 1.11, "300 K": 1.22, "400 K": 1.37, "500 K": 1.46, "600 K": 1.52}, "notes_on_the_results": {"cautions": ["In this cell, halving or doubling the Gaussian changes the value at 100 K by 11%."]}}, "dielectric_response": {"method": "Perturbation theory in r²SCAN+rVV10 by our DFT code, on a shifted 2×2×2 mesh, with the ions' part from the harmonic modes at Γ. One soft mode can dominate that part in a cell.", "known_error": "These weren't themselves checked against measurements. In 356 oxide cells both constants were a median 2% above those of a method in VASP, whose static constant erred by about 25% against measured oxides. That one was 1.6 to 1.8 times too high for five of nine films with much La or Zr, and only 0.4 to 0.6 of the four highest measured constants, those of Nb₂O₅, SrTa₂O₆, LaLuO₃ and a bismuth borate.", "electronic_dielectric_constant": 3.28, "static_dielectric_constant": 7.33, "mean_born_charges_e": {"Al": 2.79, "N": -2.25, "O": -1.92, "Si": 3.2}}, "run_times": ["r²SCAN+rVV10 relaxation, perturbation theory with a field and Allen–Feldman sums in our DFT code (104 atoms): 362 s on 16 vCPUs (AMD EPYC)."]}